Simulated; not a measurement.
{"title": "Later ligand exchange, on hydroxylated monoclinic ZrO₂(001), with 7.5 bridging OH per nm²: first Hf(NEtMe)₄ binds at O–H and loses NEtMe as HNEtMe; and in this step the grafted group loses NEtMe as HNEtMe to another O–H", "sort": "later ligand exchange", "process": "Steps of this sort occur in a precursor's half-cycle of atomic layer deposition. These molecules and this surface are one of many combinations that were calculated for comparison, and need not be a working process.", "equation": "O–H* + O–Hf(NEtMe)₃* → (O)₂Hf(NEtMe)₂* + HNEtMe", "notation": "A star marks what is bound to the surface. The atoms before a grafted atom count the surface's hydrogens that its ligands have taken, and it may be bonded to more. NEtMe is ethylmethylamido.", "surface": "hydroxylated monoclinic ZrO₂(001), with 7.5 bridging OH per nm², carrying the product of O–H* + Hf(NEtMe)₄ → O–Hf(NEtMe)₃* + HNEtMe. Its Hf atom is bonded to two O and one OH of the face's own", "molecules": ["Hf(NEtMe)₄, tetrakis(ethylmethylamido)hafnium (TEMAH)", "HNEtMe, ethylmethylamine"], "series": [{"series": "on several surfaces: first Hf(NEtMe)₄ binds at X–H and loses NEtMe as HNEtMe; and in this step the grafted group loses NEtMe as HNEtMe to another X–H", "what_changes": "the surface", "here": "hydroxylated monoclinic ZrO₂(001), with 7.5 bridging OH per nm²"}, {"series": "on hydroxylated monoclinic ZrO₂(001), with 7.5 bridging OH per nm²: first M(NEtMe)₄ binds at O–H and loses NEtMe as HNEtMe; and in this step the grafted group loses NEtMe as HNEtMe to another O–H", "what_changes": "the central atom M", "here": "Hf"}, {"series": "on hydroxylated monoclinic ZrO₂(001), with 7.5 bridging OH per nm²: first HfL₄ binds at O–H and loses L as HL; and in this step the grafted group loses L as HL to another O–H", "what_changes": "the ligand L", "here": "NEtMe"}, {"series": "on hydroxylated monoclinic ZrO₂(001), with 7.5 bridging OH per nm²: Hf(NEtMe)₄ loses one NEtMe after another, the first as it arrives from the gas", "what_changes": "the number of ligands already lost", "here": 1}], "method": {"slab": "The slab was cut from the bulk crystal, with 4 trilayers, of which the lowest is held. Water was split on it, at places that were sought with the learned potential PET-MAD and ranked in r²SCAN+rVV10. Its back has the same ending, which is held too. The cell has r²SCAN+rVV10's own lattice constants. For this record DFT relaxed all but the 36 held atoms of the slab's 156 (HfZr₃₂C₉H₃₉N₃O₇₂), in a periodic cell of 10.26 by 10.46 Å at 90° (1.07 nm²) that is 30 Å high.", "dft": "Plane-wave PAW DFT in our DFT code, with a cutoff of 540 eV (around which the plane waves fade out), the Γ point alone, Gaussian smearing of 0.01 eV and a dipole correction. Each gas is one molecule in a box, at the same cutoff. Structures were converged on r²SCAN+rVV10's own forces, to 0.03 eV/Å unless a doubt says otherwise, by our optimiser, in which a learned potential only chooses the next point. Each energy is then a single point with a search for lower electronic states, magnetic ones included. The values in HSE06-D3(BJ), rev-vdW-DF2, RPBE and ωB97M-V are such single points on r²SCAN+rVV10's structures, and not those methods' own minima or saddles. RPBE has no dispersion term, so can put a state that dispersion binds, as it does a large adsorbed molecule, far too high.", "search": "Paths were searched with the potential PET-MAD (PET-MAD-S 1.6, learned from r²SCAN without spin), with D3(BJ) added. From 36 choices of reacting atoms it relaxed 215 poses with the bonds half made, tried to climb from 32 of them to saddles, and drove the bonds from 20 other starts, and found 33 paths, repeats included. The choices were of these sorts: at an OH bonded to one Hf and two Zr, with that group's own hydrogen; at an OH bonded to two Zr, with that group's own hydrogen; at an OH bonded to two Zr, with the proton of a neighbour, an OH bonded to two Zr; at an OH bonded to one Hf and two Zr, with the proton of a neighbour, an OH bonded to two Zr; at an O atom bonded to three Zr, with the proton of a neighbour, an OH bonded to two Zr; with the proton of an OH bonded to two Zr, the Hf keeping the bonds that it has. A second learned potential made 192 further searches for saddles. 4 of the lowest paths were then tried in DFT. The record gives one that runs downhill from the gas if there is one, and otherwise the lowest, preferring those without side reactions. Each saddle has a negative curvature in DFT, and was followed down on both sides. A lower path, or another reaction altogether, may exist.", "zero_point_terms": "They are harmonic, from the vibrations of 17 atoms at and around the reacting bonds, with all the others held. Each is for r²SCAN+rVV10's own states, and needn't suit a method whose value is between others. None is given for a value whose free molecule isn't wholly among those atoms.", "warnings": "The optimiser's points go through the program's interface for dynamics, which can warn of a trajectory's energy whenever the search jumps to an unrelated structure. A real change of electronic state at a given structure shows against its single point, and is then listed as a doubt."}, "known_errors": ["This sort of step missed our check against measurements. Against 4 measured apparent activation energies, of silanes with silica's OH and of water with Al–CH₃, with zero-point terms added, r²SCAN+rVV10 was off by 0.27 eV on average (31% of their mean size), and too low in 2. On the same structures the error was 0.26 eV (30%) in HSE06-D3(BJ), 0.28 eV (33%) in rev-vdW-DF2, 0.48 eV (56%) in RPBE. Of 5 differences over 0.3 eV between those cases, r²SCAN+rVV10 had the right sign in 3, and was off by 0.45 eV (55%) on average. One reference was measured in supercritical CO₂, and one is our slope through two measured rates. No barrier of a metal precursor, or on a nitride, was checked. As a rough test of energies, one molecule's ligand exchanges in r²SCAN+rVV10 released this share of a whole cycle's measured heat, which includes the film's condensation: 72% for Al₂O₃.", "In 97 random steps of this kind, searched with one potential, a second search with twice the tries found a path more than 0.1 eV lower, or one with no barrier, in 16, where barriers averaged 0.9 eV. Three slower ones hadn't ended, and neither search can find a mechanism that wasn't among its routes.", "On our structures, mostly of non-metals, VASP's single points repeated 133 of r²SCAN+rVV10's barriers to 0.008 eV on average (1% of their mean size), and 159 reaction energies to 0.012 eV (1%). A finer k-mesh moved such values by under 0.01 eV on average (under 1%), and by 0.17 eV at most.", "Energies are electronic ones, extrapolated to no smearing, with no zero-point, thermal or entropy terms and no spin–orbit coupling. They hold for this slab and coverage, and the slab's size wasn't varied for this case."], "reacting_bonds": {"site_and_mechanism": "at an OH bonded to one Hf and two Zr, with that group's own hydrogen", "bonds_to_form": ["H116–N135"], "bonds_to_break": ["O113–H116"], "bonds_free_to_break_or_stay": ["Hf120–N135"]}, "outcome": "One saddle was found on the path. The path's largest rise is from the path's end to the products apart.", "values": [{"quantity": "barrier", "definition": "The energy of the saddle less that of the surface before the step.", "eV": {"r²SCAN+rVV10": 0.42, "HSE06-D3(BJ)": 0.39, "rev-vdW-DF2": 0.37, "RPBE": 0.25, "ωB97M-V": 0.54}, "agreement": "The slab's 4 methods with dispersion span 0.17 eV, or 40% of r²SCAN+rVV10's value.", "zero_point_term_to_add_eV": {"r²SCAN+rVV10": -0.09}}, {"quantity": "reverse barrier", "definition": "The energy of the saddle less that of the path's end.", "eV": {"r²SCAN+rVV10": 1.31, "HSE06-D3(BJ)": 1.32, "rev-vdW-DF2": 1.25, "RPBE": 1.18, "ωB97M-V": 1.4}, "agreement": "The slab's 4 methods with dispersion span 0.15 eV, or 11% of r²SCAN+rVV10's value.", "zero_point_term_to_add_eV": {"r²SCAN+rVV10": -0.17}}, {"quantity": "largest rise", "definition": "Each method's own largest rise from one state to a later one, between the reactants and the products, among the states that it calculated. In r²SCAN+rVV10 it's from the path's end to the products apart.", "eV": {"r²SCAN+rVV10": 1.35, "HSE06-D3(BJ)": 1.32, "rev-vdW-DF2": 1.17, "RPBE": 0.25, "ωB97M-V": 1.5}, "agreement": "The slab's 4 methods with dispersion span 0.33 eV, or 24% of r²SCAN+rVV10's value."}, {"quantity": "reaction energy", "definition": "The energy of the products apart less that of the surface before the step. It's negative where the step releases energy. The surface after was relaxed from this path's end, and may not be in its lowest form.", "eV": {"r²SCAN+rVV10": 0.46, "HSE06-D3(BJ)": 0.39, "rev-vdW-DF2": 0.29, "RPBE": -1.15, "ωB97M-V": 0.64}, "agreement": "The slab's 4 methods with dispersion agree on the sign, and span 0.35 eV, or 76% of r²SCAN+rVV10's value. RPBE, without dispersion, has the opposite sign to r²SCAN+rVV10."}, {"quantity": "reaction energy to the lowest product found", "definition": "The same equation's energy, to the lowest product of a separate search over sites and conformers, which a learned potential proposed and DFT relaxed. No path to that product was calculated. This case's series take this value. Its route or site, before it relaxed: at an OH bonded to one Hf and two Zr, with that group's own hydrogen. In it O113 is bonded to Hf120, Zr97 and Zr94; Hf120 is bonded to O105, N135, O113, O103 and N123.", "eV": {"r²SCAN+rVV10": 0.38, "HSE06-D3(BJ)": 0.31, "rev-vdW-DF2": 0.22, "RPBE": -1.15, "ωB97M-V": 0.56}, "agreement": "The slab's 4 methods with dispersion agree on the sign, and span 0.34 eV, or 89% of r²SCAN+rVV10's value. RPBE, without dispersion, has the opposite sign to r²SCAN+rVV10."}, {"quantity": "reaction energy before anything leaves", "definition": "The energy of the path's end less that of the surface before the step.", "eV": {"r²SCAN+rVV10": -0.89, "HSE06-D3(BJ)": -0.93, "rev-vdW-DF2": -0.88, "RPBE": -0.93, "ωB97M-V": -0.86}, "agreement": "The slab's 4 methods with dispersion agree on the sign, and span 0.07 eV, or 8% of r²SCAN+rVV10's value. RPBE, without dispersion, has the same sign as r²SCAN+rVV10.", "zero_point_term_to_add_eV": {"r²SCAN+rVV10": 0.08}}, {"quantity": "desorption energy of what leaves", "definition": "The energy of the products apart less that of the path's end. It includes the surface's relaxation afterwards, and no barrier to it was searched for.", "eV": {"r²SCAN+rVV10": 1.35, "HSE06-D3(BJ)": 1.32, "rev-vdW-DF2": 1.17, "RPBE": -0.22, "ωB97M-V": 1.5}, "agreement": "The slab's 4 methods with dispersion agree on the sign, and span 0.33 eV, or 24% of r²SCAN+rVV10's value. RPBE, without dispersion, has the opposite sign to r²SCAN+rVV10."}], "rate_constants": {"about": "log₁₀ of rates in s⁻¹ over one saddle at one site, by harmonic transition-state theory. Each takes its method's energies, and r²SCAN+rVV10's quantum vibrations of the atoms that the zero-point terms cover, with those under 50 cm⁻¹ raised to that. The spread is that of the methods with dispersion. It isn't the whole error, since tunnelling, other paths, anharmonic motion and the other atoms' entropy are left out. None is given where a barrier is too low for the theory, or from a molecule that the method binds by under 3kT. They haven't been checked against measurements, and aren't rates of growth or etching.", "tables": [{"of": "From the surface before the step over the saddle. Another stretch of the step rises by more than this barrier, so the whole step can be slower.", "rates": [{"celsius": 100, "log10_per_second": {"r²SCAN+rVV10": 8.3, "HSE06-D3(BJ)": 8.7, "rev-vdW-DF2": 9.0, "RPBE": 10.5, "ωB97M-V": 6.6}, "spread_in_decades": 2.4}, {"celsius": 200, "log10_per_second": {"r²SCAN+rVV10": 9.3, "HSE06-D3(BJ)": 9.6, "rev-vdW-DF2": 9.8, "RPBE": 11.0, "ωB97M-V": 7.9}, "spread_in_decades": 1.9}, {"celsius": 300, "log10_per_second": {"r²SCAN+rVV10": 9.9, "HSE06-D3(BJ)": 10.1, "rev-vdW-DF2": 10.3, "RPBE": 11.3, "ωB97M-V": 8.8}, "spread_in_decades": 1.5}, {"celsius": 400, "log10_per_second": {"r²SCAN+rVV10": 10.3, "HSE06-D3(BJ)": 10.5, "rev-vdW-DF2": 10.7, "RPBE": 11.6, "ωB97M-V": 9.4}, "spread_in_decades": 1.3}]}, {"of": "Backwards from the path's end over the saddle. The molecule can desorb instead, so this doesn't rank gases by how readily they react.", "rates": [{"celsius": 100, "log10_per_second": {"r²SCAN+rVV10": -2.8, "HSE06-D3(BJ)": -3.0, "rev-vdW-DF2": -2.0, "RPBE": null, "ωB97M-V": -4.0}, "spread_in_decades": 2.0}, {"celsius": 200, "log10_per_second": {"r²SCAN+rVV10": 0.5, "HSE06-D3(BJ)": 0.4, "rev-vdW-DF2": 1.2, "RPBE": null, "ωB97M-V": -0.4}, "spread_in_decades": 1.6}, {"celsius": 300, "log10_per_second": {"r²SCAN+rVV10": 2.7, "HSE06-D3(BJ)": 2.6, "rev-vdW-DF2": 3.2, "RPBE": null, "ωB97M-V": 1.9}, "spread_in_decades": 1.3}, {"celsius": 400, "log10_per_second": {"r²SCAN+rVV10": 4.2, "HSE06-D3(BJ)": 4.1, "rev-vdW-DF2": 4.7, "RPBE": null, "ωB97M-V": 3.6}, "spread_in_decades": 1.1}]}]}, "states": {"about": "All of these are r²SCAN+rVV10's, unless a key names another method. An atom's number is its place in the cell, and a bonded neighbour is any atom within about 1.3 times the sum of the covalent radii, which at a saddle can be a mere contact. Energies count from the surface before the step, with any arriving gas far away. An imaginary wavenumber is from DFT's curvature along a direction that the optimiser's model gave, so its size is a lower limit. A slab's gap and edges are those of the whole thin slab at its k-points, surface states and underside included, so they aren't the material's own. Where a molecule has no bound empty level, its LUMO is a state of its box. The dipole is the whole cell's, and is positive where its positive end is on top.", "in_order": [{"state": "the surface before the step", "is": "a minimum", "energy_eV": 0.0, "lengths_Å": {"H116–N135": 3.38, "O113–H116": 0.96, "Hf120–N135": 2.07}, "bonded_neighbours_Å": {"O113": "H116 0.96, Hf120 2.22, Zr97 2.23, Zr94 2.31", "H116": "O113 0.96", "Hf120": "N135 2.07, N147 2.09, N123 2.19, O103 2.14, O113 2.22, O105 2.26", "N135": "C134 1.45, C136 1.46, Hf120 2.07"}, "bader_charges_e": {"O113": -1.32, "H116": 0.61, "Hf120": 2.58, "N135": -1.25}, "gap_eV": {"r²SCAN+rVV10": 2.33, "HSE06-D3(BJ)": 3.25}, "band_edges_from_the_vacuum_eV": {"r²SCAN+rVV10": {"highest_filled": -4.82, "lowest_empty": -2.5}, "HSE06-D3(BJ)": {"highest_filled": -5.41, "lowest_empty": -2.16}}, "dipole_e_Å": 0.11}, {"state": "the path's start", "is": "a minimum", "energy_eV": 0.02, "lengths_Å": {"H116–N135": 2.91, "O113–H116": 0.96, "Hf120–N135": 2.08}}, {"state": "the saddle", "is": "a saddle", "energy_eV": 0.42, "lengths_Å": {"H116–N135": 1.54, "O113–H116": 1.09, "Hf120–N135": 2.2}, "angles_deg": {"O113–H116–N135": 145, "Hf120–N135–H116": 71}, "imaginary_wavenumber_per_cm": 434, "bonded_neighbours_Å": {"O113": "H116 1.09, Zr97 2.14, Zr94 2.31, Hf120 2.25", "H116": "O113 1.09, Hf120 2.23", "Hf120": "O105 2.07, O103 2.18, O113 2.25, N147 2.08, N123 2.16, N135 2.20, H116 2.23", "N135": "C136 1.46, C134 1.47, Hf120 2.20"}, "bader_charges_e": {"O113": -1.35, "H116": 0.59, "Hf120": 2.59, "N135": -1.25}, "gap_eV": {"r²SCAN+rVV10": 2.52, "HSE06-D3(BJ)": 3.46}, "dipole_e_Å": 0.24}, {"state": "the path's end", "is": "a minimum", "energy_eV": -0.89, "lengths_Å": {"H116–N135": 1.03, "O113–H116": 2.35, "Hf120–N135": 2.49}, "bonded_neighbours_Å": {"O113": "Hf120 2.02, Zr97 2.07, Zr94 2.21", "H116": "N135 1.03", "Hf120": "O113 2.02, O105 2.06, O103 2.14, N147 2.09, N123 2.22, N135 2.49, C122 2.86", "N135": "H116 1.03, C136 1.47, C134 1.48, Hf120 2.49"}, "bader_charges_e": {"O113": -1.31, "H116": 0.43, "Hf120": 2.61, "N135": -1.13}, "gap_eV": {"r²SCAN+rVV10": 2.8, "HSE06-D3(BJ)": 3.77}, "dipole_e_Å": 0.49}, {"state": "the surface after the step", "is": "a minimum", "bonded_neighbours_Å": {"O113": "Hf120 2.04, Zr97 2.06, Zr94 2.16", "Hf120": "O105 2.00, O103 2.03, O113 2.04, N147 2.04, N123 2.21, C146 2.85"}, "bader_charges_e": {"O113": -1.3, "Hf120": 2.55}, "gap_eV": {"r²SCAN+rVV10": 2.9, "HSE06-D3(BJ)": 3.88}, "band_edges_from_the_vacuum_eV": {"r²SCAN+rVV10": {"highest_filled": -5.12, "lowest_empty": -2.22}, "HSE06-D3(BJ)": {"highest_filled": -5.74, "lowest_empty": -1.85}}, "dipole_e_Å": 0.28}, {"state": "the leaving gas", "is": "a molecule of C₃H₉N", "lengths_Å": {"H116–N135": 1.01}, "bonded_neighbours_Å": {"H116": "N135 1.01", "N135": "H116 1.01, C136 1.45, C134 1.45"}, "bader_charges_e": {"H116": 0.33, "N135": -1.03}, "homo_lumo_gap_eV": {"r²SCAN+rVV10": 5.15, "HSE06-D3(BJ)": 5.6}}]}, "structures": {"about": "Positions in Å of the reacting groups and the atoms that hold them, with the vacuum along +z. The slab is periodic in its plane, so two bonded atoms may be printed a cell apart. The minima and saddles are r²SCAN+rVV10's.", "the path's start": "Zr94 1.66 2.79 15.60; Zr97 3.85 5.46 15.79; O103 0.54 4.24 16.50; O105 2.39 6.42 16.82; O113 3.08 3.95 17.17; H116 3.55 3.20 17.55; Hf120 1.49 4.98 18.28; C122 -1.25 5.31 19.54; N123 -0.47 5.96 18.45; C133 0.65 0.78 19.37; C134 0.23 2.25 19.28; N135 1.30 3.24 19.40; C136 2.31 2.85 20.37; H137 1.48 0.56 18.70; H138 -0.21 0.15 19.10; H139 0.94 0.50 20.38; H140 -0.27 2.40 18.32; H141 -0.54 2.42 20.06; H142 3.06 3.63 20.45; H143 2.82 1.92 20.08; H144 1.88 2.68 21.37; N147 2.64 6.00 19.69", "the saddle": "Zr94 1.67 2.82 15.60; Zr97 3.86 5.40 15.81; O103 0.50 4.25 16.53; O105 2.43 6.46 16.84; O113 3.03 3.91 17.10; H116 2.77 3.33 17.98; Hf120 1.54 5.18 18.20; C122 -1.14 5.15 19.51; N123 -0.46 5.96 18.47; C133 1.25 0.83 19.59; C134 0.82 2.27 19.33; N135 1.89 3.28 19.24; C136 2.86 3.12 20.32; H137 2.02 0.52 18.88; H138 0.39 0.17 19.47; H139 1.63 0.70 20.60; H140 0.25 2.31 18.39; H141 0.11 2.55 20.13; H142 3.60 3.91 20.26; H143 3.38 2.16 20.27; H144 2.39 3.18 21.32; N147 2.61 6.21 19.65", "the path's end": "Zr94 1.70 2.82 15.59; Zr97 3.83 5.40 15.78; O103 0.42 4.15 16.56; O105 2.40 6.48 16.87; O113 2.97 3.96 17.00; H116 2.14 2.31 18.45; Hf120 1.63 5.01 18.10; C122 -0.92 5.15 19.39; N123 -0.35 6.00 18.32; C133 0.52 0.46 19.52; C134 0.32 1.94 19.19; N135 1.55 2.76 19.16; C136 2.28 2.69 20.44; H137 1.33 0.03 18.93; H138 -0.40 -0.09 19.30; H139 0.75 0.31 20.58; H140 -0.14 2.03 18.20; H141 -0.38 2.39 19.91; H142 3.20 3.26 20.36; H143 2.52 1.66 20.71; H144 1.67 3.13 21.23; N147 2.59 5.71 19.82"}, "run_times": ["search for the lowest product with the learned potential PET-MAD and D3(BJ), 2 runs (156 to 169 atoms): 492 to 1,231 s each on 16 vCPUs (AMD EPYC, Intel Xeon).", "first guesses at the step's saddles with the learned potential PET-MAD and D3(BJ), 2 runs (156 to 169 atoms): 820 to 1,162 s each on 16 vCPUs (AMD EPYC).", "relaxations with a learned potential, and not DFT, 2 runs (143 to 156 atoms): 14 to 65 s each on one shared H100.", "checks of the proposed structures with the learned potential PET-MAD and D3(BJ), 3 runs (156 to 169 atoms): 157 to 373 s each on 8 vCPUs (AMD EPYC).", "r²SCAN+rVV10 relaxation in our DFT code, with the learned potential PET-MAD choosing the steps, 11 runs (120 to 156 atoms): 46 to 458 s each on 16 vCPUs (AMD EPYC, Intel Xeon).", "r²SCAN+rVV10 single point in our DFT code, with a search for lower electronic states, 16 runs (120 to 156 atoms): 78 to 384 s each on 16 vCPUs (AMD EPYC, Intel Xeon, Intel Xeon 6975P-C).", "r²SCAN+rVV10 relaxation of a molecule in our DFT code, with the learned potential PET-MAD choosing the steps (49 atoms): 60 s on 16 vCPUs (AMD EPYC).", "r²SCAN+rVV10 single point of a molecule in our DFT code, with a search for lower electronic states (49 atoms): 68 s on 16 vCPUs (AMD EPYC).", "search for the step's paths with the learned potential PET-MAD and D3(BJ) (156 atoms): 5,859 s on 16 vCPUs (AMD EPYC).", "searches for saddles and their ends with a learned potential, and not DFT, 3 runs (156 atoms): 35 to 288 s each on one shared H100.", "turning groups about their bonds, with no energies: 4 s on 4 vCPUs (AMD EPYC).", "r²SCAN+rVV10 search for saddles and their ends in our DFT code, with the learned potential PET-MAD choosing the steps (156 atoms): 3,044 s on 16 vCPUs (Intel Xeon).", "r²SCAN+rVV10 relaxation of a molecule in our DFT code, with the learned potential PET-MAD choosing the steps, 2 runs (13 atoms): 33 to 34 s each on 8 vCPUs (AMD EPYC, Intel Xeon).", "r²SCAN+rVV10 single point of a molecule in our DFT code, with a search for lower electronic states, 2 runs (13 atoms): 31 to 32 s each on 8 vCPUs (AMD EPYC, Intel Xeon).", "rev-vdW-DF2 single point in our DFT code, with a search for lower electronic states, 2 runs (143 to 156 atoms): 49 to 144 s each on 16 vCPUs (AMD EPYC, Intel Xeon).", "RPBE single point in our DFT code, with a search for lower electronic states, 2 runs (143 to 156 atoms): 78 to 95 s each on 16 vCPUs (AMD EPYC, Intel Xeon).", "HSE06-D3(BJ) single point in our DFT code, with a search for lower electronic states, 2 runs (143 to 156 atoms): 19 to 22 s each on one H100.", "ωB97M-V single point in our DFT code, with a search for lower electronic states, 2 runs (143 to 156 atoms): 43 to 45 s each on one H100.", "rev-vdW-DF2 single point of a molecule in our DFT code, with a search for lower electronic states (13 atoms): 39 s on 8 vCPUs (AMD EPYC).", "RPBE single point of a molecule in our DFT code, with a search for lower electronic states (13 atoms): 20 s on 8 vCPUs (AMD EPYC).", "HSE06-D3(BJ) single point of a molecule in our DFT code, with a search for lower electronic states (13 atoms): 33 s on 8 vCPUs (AMD EPYC).", "ωB97M-V single point of a molecule in our DFT code, with a search for lower electronic states (13 atoms): 85 s on 8 vCPUs (AMD EPYC).", "rev-vdW-DF2 single points on 3 structures in our DFT code, with a search for lower electronic states (156 atoms): 1,783 s on 16 vCPUs (Intel Xeon).", "RPBE single points on 3 structures in our DFT code, with a search for lower electronic states (156 atoms): 131 s on 16 vCPUs (AMD EPYC).", "HSE06-D3(BJ) single points on 3 structures in our DFT code, with a search for lower electronic states (156 atoms): 70 s on one H100.", "ωB97M-V single points on 3 structures in our DFT code, with a search for lower electronic states (156 atoms): 112 s on one H100.", "r²SCAN+rVV10 force constants by finite differences in our DFT code, 4 runs (143 to 156 atoms): 438 to 3,882 s each on 16 vCPUs (AMD EPYC, Intel Xeon).", "r²SCAN+rVV10 force constants by finite differences in our DFT code (13 atoms): 264 s on 8 vCPUs (AMD EPYC)."]}